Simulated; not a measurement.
{"formula": "MnGeF6", "space_group": "Fm-3m", "property": "Bader charges", "method": {"name": "r²SCAN+U (U = 1.7 eV on Mn), with Bader's analysis of the density", "program": "our DFT code", "known_error": "In our tests on over 100 crystals, our DFT code's and VASP's mean charges of an element differed by 0.01 e in the median, and by about 0.3 e at most, in perchlorates, where our DFT code's match a calculation with all the electrons."}, "notes": ["A Bader charge is not an oxidation state: in a salt it's usually smaller, and in an alloy it also counts how the atoms share the space.", "Our own script averages the atoms' charges, and gives any maximum of the density on a bond between two like atoms of a non-metal or metalloid to those atoms.", "The remaining notes are on the crystal's structure and ground state.", "In our tests on five chlorides and bromides, the gap in r²SCAN with a U was up to 1.5 eV too narrow. We have tested no fluoride, whose gap may be several eV too narrow.", "r²SCAN+U can choose the wrong magnetic order, or give one to a crystal that really has none."], "caution": "The crystal's structure or ground state is in some doubt; see the notes after the results.", "values": {"mean_charges_e": {"Mn": 1.73, "Ge": 2.84, "F": -0.76}, "mean_basin_volumes_Å3": {"Mn": 9.9, "Ge": 5.4, "F": 15.4}}, "structure": {"cell": {"a": 7.803}, "sites": [["Mn", "4a", 0, 0, 0], ["Ge", "4b", 0.5, 0.5, 0.5], ["F", "24e", 0.2696, 0, 0]], "relaxed_in": "r²SCAN+U (U = 1.7 eV on Mn)", "starting_structure": "a calculated one, made by putting other elements into a structure from the Materials Project or the Crystallography Open Database and relaxing it with the learned potential PET-OMat"}, "ground_state": {"method": "r²SCAN+U", "program": "our DFT code", "energy_above_hull_meV_per_atom": 17, "magnetic_order": "antiferromagnetic"}, "notes_on_the_results": {"notes": ["The basins leave out 9% of the cell, where the density is under 0.001 electrons per bohr³.", "The remaining notes are on the crystal's structure and ground state.", "The crystal lies 17 meV per atom above another structure of this formula, one built by analogy with a form of MnSnF₆, in space group R-3."]}, "run_times": {"this_property": ["Our DFT code, r²SCAN+U single point with Bader charges (16 atoms, 216 k-points, spin-polarised): 22 s on 16 vCPUs (AMD EPYC)."]}}